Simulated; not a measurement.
{"formula": "NiAuBi3", "space_group": "C2/m", "property": "orbital make-up of the electronic states", "method": {"name": "r²SCAN, with Löwdin's projections of the states", "program": "our DFT code", "known_error": "In our tests on 61 crystals, our DFT code and VASP agreed within 0.05 eV on a centre and 1 point on a share nine times in ten, but another choice of orbitals often changes a share by 10 to 60% of itself, and typically moves a centre by 0.1 eV, or by 0.3 for an early metal's d and 0.7 for a metal's p."}, "notes": ["Our DFT code projects the states on free atoms' orbitals, made orthogonal by Löwdin's method, and our own script averages over energy, so counts and shares are approximate.", "A shell's centre is the mean energy of the middle 80% of its filled states, over all its element's atoms, and its marks are the means around their 10% and 90% points. Its count includes its share of the bonds, so a formally empty shell has one too.", "Energies are from the Fermi level, and states are counted down to −12 eV, or −17 for Bi 6s and Bi 6p. A shell may have gaps between its marks, so its centre is a mean and needn't be a level. Weight in a distant band can pull a mark far out, and the centre too.", "Densities of states are of both spins, and are converged to about 5%, except beside narrow peaks and in dips. Those at the Fermi level are averaged over about 0.1 eV, so beside a steep edge they take in its tail.", "The rest of the states lies in shells that aren't named, such as most elements' outer s, or in no orbital, as between the atoms. Most metals' empty p shells aren't projected on, so their neighbours' counts and shares take in part of that weight.", "These states are calculated without spin–orbit coupling, which would split Au 5d and Bi 6p."], "values": {"filled_shells": {"Ni 3d": {"electrons_per_atom": 8.9, "centre_eV": -1.99, "lower_mark_eV": -3.2, "upper_mark_eV": -1.0}, "Au 5d": {"electrons_per_atom": 9.7, "centre_eV": -4.47, "lower_mark_eV": -5.3, "upper_mark_eV": -3.1}, "Bi 6s": {"electrons_per_atom": 1.9, "centre_eV": -11.0, "lower_mark_eV": -12.7, "upper_mark_eV": -5.4}, "Bi 6p": {"electrons_per_atom": 3.2, "centre_eV": -3.24, "lower_mark_eV": -6.7, "upper_mark_eV": -0.7}}, "states_at_the_fermi_level_per_eV_per_atom": 0.39, "mean_states_per_eV_per_atom_in_ranges_from_the_fermi_level": {"−1.5 to 0 eV": 0.67, "−0.3 to 0 eV": 0.41, "0 to 0.3 eV": 0.44, "0 to 1.5 eV": 0.44}, "shares_at_the_fermi_level_percent": {"Bi 6p": 63, "Ni 3d": 20, "Au 5d": 4, "Bi 6s": 4, "the rest": 10}, "states_at_the_fermi_level_per_eV_per_atom_of_its_element": {"Ni 3d": 0.38, "Au 5d": 0.075, "Bi 6s": 0.023, "Bi 6p": 0.4}}, "structure": {"cell": {"a": 15.575, "b": 4.083, "c": 7.696, "beta": 92.59}, "sites": [["Ni", "4i", 0.206, 0, 0.0602], ["Au", "4i", 0.4017, 0, 0.4632], ["Bi", "4i", 0.0734, 0, 0.2775], ["Bi", "4i", 0.2448, 0, 0.7158], ["Bi", "4i", 0.3898, 0, 0.0839]], "relaxed_in": "r²SCAN", "starting_structure": "a calculated one from the Alexandria database"}, "ground_state": {"method": "r²SCAN", "program": "our DFT code", "energy_above_hull_meV_per_atom": 30, "magnetic_order": "none"}, "notes_on_the_results": {"notes": ["Within 1.5 eV of the Fermi level the density of states, per eV and atom and averaged over about 0.1 eV, is highest (1.32) at −1.40 eV. Within 1.5 eV of the Fermi level it is lowest (0.38) at +0.50 eV.", "The remaining notes are on the crystal's structure and ground state.", "Another structure of this formula, one from Alexandria in space group P2_1/m, lies 9 meV per atom below the crystal."]}, "run_times": {"this_property": ["Our DFT code, r²SCAN single point with density of states (10 atoms, 405 k-points, 2,601-point k-mesh for the density of states): 2.8 min on 16 vCPUs (Intel Xeon)."]}}